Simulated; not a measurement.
{"formula": "Sr3Al4O9", "space_group": "P-1", "property": "refractive index and optical absorption", "method": {"name": "r²SCAN by independent particles, moved to HSE06's gap, without excitons, local fields, phonons or spin–orbit coupling", "program": "dft", "known_error": "In our tests on 54 crystals with direct gaps over 1.2 eV, it missed the refractive index measured below the gap by 3% on average, while Abbe numbers were about a quarter too high, and absorption near the edge was often only half the measured."}, "notes": ["The remaining notes are on the crystal's structure and ground state.", "The gap in r²SCAN is typically 20 to 30% too narrow, by our tests."], "values": {"refractive_index_at_long_wavelengths": 1.65, "electronic_permittivity": 2.72, "refractive_index_at_589_nm": 1.67, "refractive_index_at_589_nm_by_polarisation": {"at 30° from c": 1.66, "at 43° from b": 1.67, "at 40° from a": 1.67}, "birefringence_at_long_wavelengths": 0.011, "birefringence_at_589_nm": 0.012, "abbe_number": 56, "onset_of_direct_absorption_at_1_per_μm_eV": 5.99, "onset_above_band_gap_eV": 0.44, "onset_of_direct_absorption_at_10_per_μm_eV": 6.93, "direct_absorption_at_589_nm_per_μm": 0, "efficiency_of_an_ideal_solar_cell_0.5_μm_thick_by_direct_absorption_percent": 0.0}, "structure": {"cell": {"a": 6.63, "b": 7.902, "c": 9.542, "alpha": 84.88, "beta": 73.11, "gamma": 73.84}, "sites": [["Sr", "2i", 0.0526, 0.0565, 0.1901], ["Sr", "2i", 0.1812, 0.5687, 0.1693], ["Sr", "2i", 0.3081, 0.2129, 0.4568], ["Al", "2i", 0.2556, 0.7387, 0.4395], ["Al", "2i", 0.3306, 0.5546, 0.7354], ["Al", "2i", 0.3986, 0.1757, 0.8008], ["Al", "2i", 0.4335, 0.8121, 0.9189], ["O", "2i", 0.0265, 0.8098, 0.3748], ["O", "2i", 0.2057, 0.7212, 0.63], ["O", "2i", 0.2137, 0.3771, 0.7786], ["O", "2i", 0.2586, 0.0195, 0.8881], ["O", "2i", 0.297, 0.6557, 0.901], ["O", "2i", 0.3024, 0.2384, 0.1959], ["O", "2i", 0.3903, 0.5237, 0.3621], ["O", "2i", 0.4152, 0.8036, 0.1063], ["O", "2i", 0.4347, 0.8819, 0.3815]], "relaxed_in": "r²SCAN", "starting_structure": "a guess, made by putting other elements into another crystal's structure, and relaxing or resizing it with learned potentials"}, "ground_state": {"method": "r²SCAN", "program": "dft", "energy_above_hull_meV_per_atom": 0, "magnetic_order": "none"}, "notes_on_the_results": {"notes": ["Every transition is moved up by 1.04 eV, which makes the least direct gap 5.69 eV, as in HSE06. The band gap in HSE06 is 5.56 eV, and without phonons nothing is absorbed between the two.", "The transition across r²SCAN's least direct gap, at Γ, is weak: its Kane energy 2|p|²/m is 0.43 eV, as a mean over polarisations. That is summed over the 2 transitions within about 0.03 eV of the lowest. The first transition at that point whose mean Kane energy is 1 eV or more lies 0.69 eV higher.", "Direct absorption that is under 1 per μm, but can still matter in a thick piece, begins at the least direct gap of 5.69 eV.", "Some polarisation reaches 1 per μm at 5.79 eV, and at 6.19 eV all of them do, a spread of 0.39 eV.", "Up to 13 eV, the mean ε₂, smoothed, has a peak of 3.1 at 10.3 eV.", "The onsets share the error of HSE06's gap. In our tests on crystals other than halides to which it gave 4 to 6 eV, HSE06 missed 14 measured band gaps by 0.4 eV on average, nearly always too narrow, and 28 edges of absorption by as much, either way."]}, "run_times": {"this_property": ["HSE06 single point with band energies (32 atoms, 12 k-points, bands at 1 k-point): 3.9 min on 16 vCPUs (Intel Xeon).", "r²SCAN single point with independent-particle optics, 2 runs (32 atoms, 48 k-points): 17 s (1 k-point for the optics, 91 empty bands) and 11 min (128 empty bands) on 16 vCPUs.", "Together these used 3.9 vCPU-hours."]}}